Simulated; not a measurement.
{"film": "amorphous InGaZnO₄", "defect": "one added H", "method": "Plane-wave PAW DFT in VASP 6.6.1, with the potentials In_d, Ga_d_GW, Zn, O and H, at 450 eV, in a periodic amorphous cell of about 72 metal atoms, made self-consistent at the one k-point (¼, ¼, ¼). Each run begins with a rough one in PBEsol, which in a charged cell gives a BRMIX warning, as it starts from neutral atoms. Every run is a single point at a structure that r²SCAN relaxed in our DFT code, in a cell that a learned potential had quenched. A defect's structure is a minimum from a search about one site. It needn't be the lowest there, nor its charge the stable one. The cell has one defect for about 100 O, and a uniform background cancels any charge. Its O are matched to the perfect film's by the least movement, which also names any vacant site, and a distance from the defect is from the nearest of that site and its H. r²SCAN and LAK are meta-GGAs, and HSE06 is a screened hybrid. A quadrupole coupling, as NMR sees it, is C_Q = eQV_zz/h, where V_zz is the largest principal value in size of the electric field gradient at the nucleus, with the atoms at rest and no spin. η is that tensor's asymmetry, from 0 to 1, and near 1 the sign of C_Q means little. Q is 2.85783 for ²H, −25.58 for ¹⁷O, 772 for ¹¹⁵In, 107 for ⁷¹Ga and 122 for ⁶⁷Zn, in mb (Pyykkö, Mol. Phys. 116, 1328, 2018), the last good to 8%. The cores are frozen, so their polarisation is left out. The atoms described are any H, any hydroxyl's O, the nearest metal to any H on metal and, where electrons are trapped, the nearby metal or pair of metals whose spheres gain most s electrons in r²SCAN. Beside an H, those must also match the metals that hold the electrons in our DFT code. If that leaves no O or no metal, the most changed one is added, which is that within 4 Å whose 1s level the defect moves most, up or down. In, Ga and Zn count as bonded to O within 2.65, 2.35 and 2.5 Å, and to H within 2.45, 2.2 and 2.25, and H to O within 1.3.", "film's_making": "The film is modelled by 8 cubic, periodic and stoichiometric cells of 168 atoms, with no surface and no hydrogen of their own. A learned potential cooled each from a melt, at 10 K/ps from 1,900 to 700 K, at no pressure. r²SCAN relaxed the cells to zero pressure, though a cube keeps a shear stress of about 1 GPa, and aged them: it put a vacancy (neutral, and +2) or a proton at each O, or a hydride beside each metal atom, relaxed, undid that and relaxed again, and kept any form that was over 0.04 eV lower with no O–O or metal–metal bond. A wider search can still find lower ones. A sputtered or ALD film isn't made so, and its structure may differ.", "known_errors": "Against PySCF's r²SCAN with all electrons in 11 small molecules, the gradients at In, Ga and Zn were on average 10 to 12% too small with the usual potentials, and 2 to 4% with semicore ones, which free the next s and p shells. With either they were about 4% too small at O, and 3% too large at H. In four cells of amorphous InGaZnO₄, semicore potentials raised In's by 10%, Ga's by 9% and Zn's by 4%. No value here is corrected for that. In five defects' cells with the usual potentials, a cutoff of 600 eV or four k-points moved an element's in r²SCAN by under 1% on average. No larger cell was tried, and no second code has repeated a film.", "lab_check": "Against seven measured couplings of Zn, Ga and O in crystalline oxides and hydroxides, r²SCAN's median miss was 20%, which misses our bar of 15%, LAK's 20% and HSE06's 18%. r²SCAN's were 20 to 26% too small at three Ga, 43% at the one Zn, and up to 17% too large at three O. With semicore potentials, which we tried afterwards, its median miss was 18%. We found none at In or H, or in a film.", "series": "Quadrupole couplings: added H atoms in amorphous InGaZnO₄", "cell": {"name": "cell 6, site 73", "atoms_with_no_defect": "In24 Ga24 Zn24 O96", "side_Å": 12.75, "film's_density_g/cm³": 5.84}, "charge": "−1", "hydrogen_is": "a hydroxyl", "atoms_within_4_Å_of_the_defect_or_described_below,_by_their_numbers_in_this_cell,_xyz_in_Å": "H 168: 0.00 0.00 0.00; O 134: -0.97 -0.11 -0.23; O 111: 1.46 0.40 0.54; Ga 32: -1.33 -1.12 -1.87; Zn 58: -1.80 1.63 -0.99; Zn 56: 1.76 2.13 -0.42; In 17: 0.91 1.18 2.43; O 73: 0.44 -1.37 -2.46; In 7: -2.02 -2.10 0.96; O 140: -0.18 2.78 -1.50; O 164: -1.51 0.56 -2.74; In 2: 3.04 -0.90 0.26; In 0: 0.58 0.92 -3.04; Ga 41: 0.57 -3.14 0.81; O 96: 0.82 3.05 1.05; O 87: -1.14 1.52 2.95; O 117: 2.15 -2.77 -0.21; O 105: -3.18 -0.32 1.50; O 109: -2.85 -1.85 -1.03; O 94: 2.41 1.61 -2.25; Ga 25: -2.29 0.13 3.02; O 128: -2.17 3.23 0.39; O 77: -1.62 -1.57 3.24; O 155: 3.34 -0.93 -1.89; O 123: 0.95 -0.39 3.83", "about_this_form": ["Its H is bonded as at charge +1, and metals nearby trap the two further electrons. Except in Ga-rich films with no In, such forms nearly always lie over their site's form at +1 in HSE06, even with the Fermi level at the conduction edge."], "nuclei": [{"nucleus": "²H of atom 168", "is": "a hydroxyl's H", "neighbours_(and_how_many_O_each_metal_has)": "nearest O at 1.000 and 1.61 Å; its O has Ga at 1.96 Å (5 O), Zn at 2.07 Å (5 O), In at 2.55 Å (5 O)", "C_Q_MHz": {"r²SCAN": 0.188, "LAK": 0.186, "HSE06": 0.189}, "η": {"r²SCAN": 0.02, "LAK": 0.02, "HSE06": 0.02}}, {"nucleus": "¹⁷O of atom 134", "is": "a hydroxyl's O", "neighbours_(and_how_many_O_each_metal_has)": "Ga at 1.96 Å (5 O), Zn at 2.07 Å (5 O), In at 2.55 Å (5 O); H at 1.000 Å", "from_the_defect_Å": 1.0, "in_the_perfect_film": "Ga at 1.83 Å (4 O), Ga at 1.93 Å (5 O), In at 2.15 Å (5 O)", "moved_from_there_Å": 2.16, "in_the_perfect_film_in_r²SCAN": {"C_Q_MHz": 5.42, "η": 0.65}, "C_Q_MHz": {"r²SCAN": -4.19, "LAK": -4.41, "HSE06": -4.29}, "η": {"r²SCAN": 0.72, "LAK": 0.67, "HSE06": 0.7}}, {"nucleus": "⁷¹Ga of atom 41", "is": "a metal with a share of the trapped electrons", "neighbours": "O at 1.88, 1.89 and 1.91 Å; nearest metal In at 2.79 Å", "from_the_defect_Å": 3.29, "in_the_perfect_film": "O at 1.83, 1.85, 1.85 and 1.85 Å; nearest metal Zn at 2.98 Å", "moved_from_there_Å": 0.22, "s_electrons_gained_in_r²SCAN": 0.1, "in_the_perfect_film_in_r²SCAN": {"C_Q_MHz": 12.6, "η": 0.66}, "C_Q_MHz": {"r²SCAN": -17.8, "LAK": -19.6, "HSE06": -18.3}, "η": {"r²SCAN": 0.71, "LAK": 0.64, "HSE06": 0.69}}, {"nucleus": "¹¹⁵In of atom 7", "is": "a metal with a share of the trapped electrons", "neighbours": "O at 2.17, 2.19, 2.26, 2.37 and 2.55 Å; nearest metal Ga at 2.79 Å", "from_the_defect_Å": 3.07, "in_the_perfect_film": "O at 2.07, 2.10, 2.12, 2.15 and 2.27 Å; nearest metal Ga at 2.94 Å", "moved_from_there_Å": 0.63, "s_electrons_gained_in_r²SCAN": 0.08, "in_the_perfect_film_in_r²SCAN": {"C_Q_MHz": -222, "η": 0.85}, "C_Q_MHz": {"r²SCAN": -225, "LAK": -240, "HSE06": -240}, "η": {"r²SCAN": 0.89, "LAK": 0.81, "HSE06": 0.87}}], "other_atoms_within_4_Å": {"columns": "the atom (and its neighbours), its distance from the defect in Å, C_Q in MHz in the perfect film in r²SCAN, the same here in r²SCAN, LAK and HSE06, and η here in r²SCAN", "rows": ["O 111 (In2Zn) 1.61 3.94 3.04 2.84 3.20 0.76", "Ga 32 (5 O) 2.55 22.2 -15.2 -15.4 -15.9 0.81", "Zn 58 (5 O, was 4 O) 2.62 47.5 16.7 17.3 16.9 0.70", "Zn 56 (5 O) 2.80 24.6 -21.9 -22.4 -22.4 0.81", "In 17 (6 O) 2.85 175 164 161 171 0.55", "O 73 (In3Ga) 2.85 2.49 2.73 2.65 2.76 0.87", "O 140 (InGa2Zn2) 3.16 1.46 2.13 2.01 2.23 0.51", "O 164 (InGaZn2) 3.17 -1.06 -2.46 -2.32 -2.57 0.42", "In 2 (6 O) 3.18 157 122 122 130 0.70", "In 0 (6 O) 3.23 -182 -195 -194 -207 0.17", "O 96 (In2GaZn) 3.33 3.29 3.21 3.02 3.37 0.87", "O 87 (InGa2) 3.51 4.33 4.61 4.33 4.76 0.55", "O 117 (In2GaZn) 3.51 1.40 -1.82 -1.76 -1.81 0.77", "O 105 (In2Ga) 3.53 4.23 5.52 5.14 5.78 0.26", "O 109 (InGa2) 3.55 5.50 6.05 5.70 6.22 0.56", "O 94 (In2GaZn) 3.67 4.27 3.97 3.80 4.11 0.76", "Ga 25 (4 O) 3.80 -18.4 -17.1 -17.1 -17.8 0.28", "O 128 (InGaZn2) 3.90 3.50 3.07 2.81 3.26 0.73", "O 77 (InGa2Zn) 3.95 -2.36 -2.33 -2.22 -2.48 0.83", "O 155 (In2GaZn) 3.95 3.76 4.30 4.11 4.47 0.65", "O 123 (In2Zn) 3.97 5.43 5.41 4.98 5.66 0.56"]}, "run_times": ["r²SCAN ground state, with core levels and field gradients, in VASP, 2 runs (168 to 169 atoms): 497 to 657 s each on 16 vCPUs (AMD EPYC, Intel Xeon).", "LAK ground state, with core levels and field gradients, in VASP (169 atoms): 1,224 s on 16 vCPUs (AMD EPYC).", "HSE06 ground state, with core levels and field gradients, in VASP (169 atoms): 3,133 s on 16 vCPUs (AMD EPYC)."]}